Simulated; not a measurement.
{"material": "Nb₃Os on 4H-SiC(0001)", "family": "contacts to silicon carbide", "design": {"semiconductor": "4H-SiC", "face": "(0001)", "contact": "Nb3Os"}, "name": "Nb₃Os on 4H-SiC(0001)", "semiconductor": "4H-SiC", "semiconductor_face": "(0001)", "contact": "Nb3Os", "contact_structure": "relaxed from COD 1523064", "contact_space_group": "Pm-3n", "spin": "none, so any magnetic order is left out", "terminating_element": null, "segregated_element": null, "method": "Periodic cells of alternating semiconductor and contact, each with two interfaces and its own orientation of the contact, which takes the strain. The learned potential PET-MAD chose each cell's endings and arrangement. Our DFT code then relaxed all but the semiconductor's middle in r²SCAN (PAW, 480 eV). A barrier joins r²SCAN's Fermi level to the bulk's HSE06 band edges through the electrostatic potential in that middle, with spin–orbit coupling in the valence edge. It is the named face's, and the interface energy is the mean of that face's and the opposite one's. The interface energy is against the bulk semiconductor and the strained contact, whose strain energy is the learned potential's, at the chemical potentials given, which are in the middle of any range that is left free, and against the pure element for any added atoms. That with no reservoir has each cell at the potentials that favour it least, of those that the two crystals allow. A relaxation has settled once its forces are under 0.12 eV/Å and the next step promises under 0.03 eV, or once they are under 0.35 eV/Å and two steps have gained under 0.03 eV.", "check_against_measurements": {"summary": "This method failed its comparison with measurements on such contacts. Against 8 published barriers of cleanly laid or reacted contacts on bare 6H-SiC, it was 0.39 eV off (root mean square), and 0.18 eV too high on average. Seven more, on oxygen-covered 3C-SiC, were 0.71 eV too low. Over all 15, the difference between two contacts was 0.51 eV off, which is worse than the 0.41 eV of predicting none, and had the right sign in only 12 of 23 pairs that differ by 0.2 eV or more. Most compounds, and interface energies, are unchecked. The calculated gaps are 0.11 to 0.14 eV under the measured ones in Hara's thesis (Kyoto University). So these values are this method's, and aren't known to be a real contact's.", "properties": {}}, "notes": ["with one cell, the barrier is that of the arrangement found, and another search could give a different one", "on this polar face the barrier is rough, as the potential's slope in the semiconductor's middle is followed in a straight line to the face", "every interface is clean and at 0 K; the search lets the outer 3 to 4 Å of each crystal mix, which for a reactive metal can take up most or all of the contact, as that may be only 11 Å thick", "the search is short and can miss the lowest arrangement, and the barriers have no image lowering or band bending", "the k-mesh is shifted to leave out the zone's centre, so states at a band's very edge aren't sampled; a negative barrier means that the Fermi level lies in the band, and its size is rough", "VASP supplied the band edges' small steps from the k-mesh to the true extrema, and the spin–orbit shift", "the search could add or remove outer atoms, so the element that meets the contact needn't be the one that usually ends this face"], "electron_barrier_eV": 1.12, "hole_barrier_eV": 2.02, "hse06_band_gap_eV": 3.14, "interface_energy_J_per_m2": 1.71, "interface_energy_with_no_reservoir_J_per_m2": 2.19, "values_are": "means over the cells", "cells_without_a_result": 0, "barrier_standard_error_eV": 0.27, "barrier_standard_error_is": "from the 0.27 eV by which such a contact's cells usually scatter", "chemical_potentials_against_the_elements_eV": {"Si": -0.36, "C": -0.36, "Nb": -0.2, "Os": -0.61}, "cells": [{"contact_face": "(210)", "contact_strains_percent": [6.9, 3.5], "area_angstrom2": 65.5, "formula": "C72Nb36Os12Si83", "electron_barrier_eV": 1.12, "hole_barrier_eV": 2.02, "interface_energy_J_per_m2": 1.71, "rough_electron_barrier_at_the_opposite_face_eV": 1.12, "k_mesh": [6, 2, 1], "largest_force_eV_per_angstrom": 0.088, "relaxation_settled": true, "thickest_mixed_layer_angstrom": 0.0, "contact_atoms": 48, "contact_atoms_over_3.6_angstrom_from_the_semiconductors": 30, "structure_from_the_learned_potential": {"lattice_angstrom": [[0.0, 5.327, 0.0], [-12.303, 0.0, 0.0], [-4.775, -0.739, 38.294]], "species": ["Nb", "Nb", "Nb", "Os", "Nb", "Nb", "Nb", "Nb", "Nb", "Os", "Nb", "Os", "Si", "Si", "Si", "Si", "Si", "Si", "Si", "Si", "Si", "C", "C", "C", "C", "C", "C", "C", "C", "Si", "Si", "Si", "Si", "Si", "Si", "Si", "Si", "C", "C", "C", "C", "C", "C", "C", "C", "Si", "Si", "Si", "Si", "Si", "Si", "Si", "Si", "C", "C", "C", "C", "C", "C", "C", "C", "Si", "Si", "Si", "Si", "Si", "Si", "Si", "Si", "C", "C", "C", "C", "C", "C", "C", "C", "Si", "Si", "Si", "Si", "Si", "Si", "Si", "Si", "C", "C", "C", "C", "C", "C", "C", "C", "Si", "Si", "Si", "Si", "Si", "Si", "Si", "Si", "C", "C", "C", "C", "C", "C", "C", "C", "Si", "Si", "Si", "Si", "Si", "Si", "Si", "Si", "C", "C", "C", "C", "C", "C", "C", "C", "Si", "Si", "Si", "Si", "Si", "Si", "Si", "Si", "C", "C", "C", "C", "C", "C", "C", "C", "Si", "Si", "Si", "Si", "Si", "Si", "Si", "Si", "C", "C", "C", "C", "C", "C", "C", "C", "Si", "Si", "Si", "Si", "Si", "Si", "Si", "Si", "Si", "Si", "Nb", "Nb", "Nb", "Os", "Nb", "Nb", "Nb", "Os", "Nb", "Nb", "Nb", "Nb", "Nb", "Os", "Nb", "Os", "Nb", "Nb", "Os", "Nb", "Nb", "Nb", "Nb", "Os", "Nb", "Nb", "Os", "Nb", "Nb", "Nb", "Nb", "Os", "Nb", "Nb", "Os", "Nb"], "cartesian_positions_angstrom": [[-1.856, 2.153, -16.575], [-4.84, 3.508, -16.481], [-6.739, 0.815, -16.043], [-11.624, 0.763, -15.699], [-4.275, 0.842, -14.788], [-9.26, 2.042, -14.574], [-9.28, 4.651, -14.454], [-6.385, 3.594, -14.31], [-12.244, 3.42, -14.182], [-3.147, 3.404, -14.112], [-1.567, 0.841, -13.983], [-6.892, 1.131, -13.494], [-11.295, 0.902, -13.401], [-4.787, 2.598, -12.435], [-10.508, 3.009, -12.325], [-1.638, 2.783, -12.302], [-7.974, 2.942, -12.302], [-3.218, 5.113, -12.283], [-8.847, 0.332, -12.227], [-5.704, 5.027, -12.147], [-0.396, 4.976, -12.095], [-4.626, 2.607, -10.477], [-10.75, 2.721, -10.435], [-1.574, 2.643, -10.399], [-7.722, 2.727, -10.401], [-9.193, 0.087, -10.386], [-3.078, 5.245, -10.358], [-6.103, 5.276, -10.33], [-0.03, 5.296, -10.311], [-6.165, 1.762, -9.823], [-0.006, 1.788, -9.821], [-3.101, 1.718, -9.809], [-10.746, 4.479, -9.767], [-9.231, 1.843, -9.741], [-4.596, 4.367, -9.723], [-7.671, 4.468, -9.735], [-1.564, 4.395, -9.69], [-6.16, 1.776, -7.914], [-12.3, 1.785, -7.915], [-3.085, 1.758, -7.907], [-10.752, 4.454, -7.884], [-9.232, 1.798, -7.869], [-7.69, 4.45, -7.861], [-4.609, 4.405, -7.852], [-1.544, 4.421, -7.836], [-4.622, 0.874, -7.257], [-1.539, 0.887, -7.253], [-10.768, 0.901, -7.245], [-7.69, 0.899, -7.241], [-12.292, 3.551, -7.241], [-6.156, 3.54, -7.235], [-9.224, 3.567, -7.227], [-3.079, 3.524, -7.221], [-12.296, 3.55, -5.353], [-1.536, 0.89, -5.359], [-9.228, 3.556, -5.343], [-10.768, 0.891, -5.355], [-6.154, 3.547, -5.347], [-7.69, 0.892, -5.351], [-3.075, 3.542, -5.34], [-4.616, 0.884, -5.36], [-10.765, 4.442, -4.72], [-12.303, 1.776, -4.722], [-7.689, 4.441, -4.721], [-9.228, 1.778, -4.722], [-4.615, 4.436, -4.723], [-6.151, 1.774, -4.721], [-1.535, 4.438, -4.725], [-3.077, 1.769, -4.721], [-10.765, 4.44, -2.836], [-12.303, 1.776, -2.836], [-7.69, 4.44, -2.836], [-9.227, 1.776, -2.836], [-4.614, 4.44, -2.836], [-6.152, 1.776, -2.836], [-1.538, 4.44, -2.836], [-3.076, 1.776, -2.836], [-9.227, 5.327, -2.205], [-10.765, 2.664, -2.205], [-6.152, 5.327, -2.205], [-7.69, 2.664, -2.205], [-3.076, 5.327, -2.205], [-4.614, 2.664, -2.205], [0.0, 0.0, -2.205], [-1.538, 2.664, -2.205], [-9.227, 5.327, -0.312], [-10.765, 2.664, -0.312], [-6.152, 5.327, -0.312], [-7.69, 2.664, -0.312], [-3.076, 5.327, -0.312], [-4.614, 2.664, -0.312], [0.0, 0.0, -0.312], [-1.538, 2.664, -0.312], [-10.765, 4.44, 0.312], [-12.303, 1.776, 0.312], [-7.69, 4.44, 0.312], [-9.227, 1.776, 0.312], [-4.614, 4.44, 0.312], [-6.152, 1.776, 0.312], [-1.538, 4.44, 0.312], [-3.076, 1.776, 0.312], [-10.765, 4.44, 2.199], [-12.303, 1.776, 2.199], [-7.69, 4.44, 2.199], [-9.227, 1.776, 2.199], [-4.614, 4.44, 2.199], [-6.152, 1.776, 2.199], [-1.538, 4.44, 2.199], [-3.076, 1.776, 2.199], [-12.303, 3.552, 2.83], [-1.538, 0.888, 2.83], [-9.227, 3.552, 2.83], [-10.765, 0.888, 2.83], [-6.152, 3.552, 2.83], [-7.69, 0.888, 2.83], [-3.076, 3.552, 2.83], [-4.614, 0.888, 2.83], [-12.295, 3.557, 4.723], [-1.541, 0.896, 4.723], [-9.223, 3.549, 4.735], [-10.76, 0.888, 4.73], [-6.154, 3.549, 4.735], [-7.687, 0.888, 4.737], [-3.082, 3.557, 4.723], [-4.619, 0.884, 4.734], [-10.754, 4.439, 5.352], [-12.301, 1.781, 5.333], [-7.688, 4.442, 5.357], [-9.225, 1.772, 5.356], [-4.622, 4.434, 5.36], [-6.149, 1.776, 5.36], [-1.537, 4.443, 5.322], [-3.086, 1.784, 5.34], [-1.533, 4.443, 7.195], [-3.09, 1.789, 7.23], [-12.301, 1.783, 7.222], [-7.687, 4.442, 7.259], [-6.148, 1.778, 7.266], [-9.224, 1.771, 7.263], [-10.744, 4.438, 7.261], [-4.626, 4.431, 7.269], [-3.063, 0.007, 7.82], [-12.309, 5.329, 7.821], [-1.546, 2.676, 7.827], [-10.768, 2.651, 7.864], [-7.684, 2.668, 7.877], [-9.201, 5.332, 7.906], [-6.163, 0.01, 7.899], [-4.618, 2.652, 7.918], [-3.051, 0.016, 9.671], [-0.013, 5.332, 9.696], [-1.558, 2.688, 9.71], [-7.69, 2.666, 9.76], [-10.776, 2.643, 9.8], [-6.17, 0.016, 9.819], [-9.178, 0.007, 9.846], [-4.631, 2.647, 9.9], [-10.747, 4.431, 10.261], [-4.594, 4.476, 10.29], [-0.068, 1.798, 10.349], [-1.564, 4.444, 10.432], [-3.026, 1.752, 10.436], [-9.197, 1.827, 10.474], [-7.627, 4.378, 10.52], [-6.229, 1.775, 10.558], [-11.909, 0.056, 12.083], [-3.853, 5.34, 12.31], [-9.31, 0.029, 12.376], [-10.892, 2.678, 12.554], [-4.472, 2.696, 12.61], [-7.548, 2.704, 12.762], [-1.664, 1.479, 13.008], [-1.62, 4.125, 13.122], [-6.595, 0.059, 13.322], [-11.464, 0.068, 14.286], [-4.176, 0.052, 14.695], [-6.0, 2.717, 14.884], [-9.018, 1.408, 15.03], [-9.032, 4.058, 15.041], [-11.976, 2.722, 15.121], [-2.913, 2.709, 15.165], [-1.672, 0.086, 15.773], [-6.636, 0.058, 16.092], [-11.431, 0.072, 16.811], [-1.092, 2.74, 17.271], [-10.233, 2.732, 17.314], [-4.156, 4.05, 17.3], [-4.161, 1.415, 17.299], [-7.164, 2.731, 17.268], [-9.006, 0.07, 17.908], [-1.665, 0.064, 18.407], [-6.625, 0.061, 18.89], [-8.483, 2.728, 19.523], [-5.407, 2.726, 19.494], [-11.466, 4.065, 19.525], [-11.473, 1.424, 19.533], [-2.23, 2.717, 19.52], [-4.198, 0.06, 20.035], [-9.035, 0.071, 20.726], [-1.652, 0.047, 21.048], [-3.625, 2.718, 21.634], [-0.443, 2.725, 21.674], [-6.616, 4.058, 21.746]]}, "structure_relaxed_in_r2scan": {"lattice_angstrom": [[0.0, 5.327, 0.0], [-12.303, 0.0, 0.0], [-4.952, -0.764, 38.301]], "species": ["Nb", "Nb", "Nb", "Os", "Nb", "Nb", "Nb", "Nb", "Nb", "Os", "Nb", "Os", "Si", "Si", "Si", "Si", "Si", "Si", "Si", "Si", "Si", "C", "C", "C", "C", "C", "C", "C", "C", "Si", "Si", "Si", "Si", "Si", "Si", "Si", "Si", "C", "C", "C", "C", "C", "C", "C", "C", "Si", "Si", "Si", "Si", "Si", "Si", "Si", "Si", "C", "C", "C", "C", "C", "C", "C", "C", "Si", "Si", "Si", "Si", "Si", "Si", "Si", "Si", "C", "C", "C", "C", "C", "C", "C", "C", "Si", "Si", "Si", "Si", "Si", "Si", "Si", "Si", "C", "C", "C", "C", "C", "C", "C", "C", "Si", "Si", "Si", "Si", "Si", "Si", "Si", "Si", "C", "C", "C", "C", "C", "C", "C", "C", "Si", "Si", "Si", "Si", "Si", "Si", "Si", "Si", "C", "C", "C", "C", "C", "C", "C", "C", "Si", "Si", "Si", "Si", "Si", "Si", "Si", "Si", "C", "C", "C", "C", "C", "C", "C", "C", "Si", "Si", "Si", "Si", "Si", "Si", "Si", "Si", "C", "C", "C", "C", "C", "C", "C", "C", "Si", "Si", "Si", "Si", "Si", "Si", "Si", "Si", "Si", "Si", "Nb", "Nb", "Nb", "Os", "Nb", "Nb", "Nb", "Os", "Nb", "Nb", "Nb", "Nb", "Nb", "Os", "Nb", "Os", "Nb", "Nb", "Os", "Nb", "Nb", "Nb", "Nb", "Os", "Nb", "Nb", "Os", "Nb", "Nb", "Nb", "Nb", "Os", "Nb", "Nb", "Os", "Nb"], "cartesian_positions_angstrom": [[-1.865, 2.092, -16.52], [-4.828, 3.471, -16.475], [-6.732, 0.78, -16.105], [-11.635, 0.702, -15.667], [-4.335, 0.826, -14.794], [-9.264, 2.073, -14.586], [-9.272, 4.708, -14.486], [-6.353, 3.544, -14.29], [-12.262, 3.377, -14.184], [-3.145, 3.411, -14.154], [-1.625, 0.762, -13.97], [-6.925, 1.007, -13.549], [-11.28, 0.93, -13.352], [-4.769, 2.714, -12.41], [-10.498, 2.995, -12.325], [-1.671, 2.702, -12.332], [-7.898, 2.791, -12.3], [-3.278, 5.14, -12.263], [-8.922, 0.379, -12.239], [-5.671, 5.069, -12.13], [-0.328, 4.947, -12.108], [-4.621, 2.619, -10.464], [-10.74, 2.718, -10.428], [-1.569, 2.656, -10.422], [-7.71, 2.721, -10.395], [-9.201, 0.082, -10.387], [-3.076, 5.258, -10.344], [-6.103, 5.285, -10.308], [-0.03, 5.286, -10.315], [-6.155, 1.766, -9.812], [-0.005, 1.785, -9.837], [-3.094, 1.728, -9.806], [-10.747, 4.476, -9.766], [-9.224, 1.837, -9.742], [-4.595, 4.382, -9.709], [-7.669, 4.472, -9.747], [-1.567, 4.403, -9.697], [-6.16, 1.781, -7.898], [-12.297, 1.787, -7.918], [-3.082, 1.762, -7.896], [-10.751, 4.452, -7.877], [-9.23, 1.799, -7.863], [-7.692, 4.449, -7.861], [-4.605, 4.409, -7.836], [-1.545, 4.422, -7.834], [-4.62, 0.879, -7.257], [-1.535, 0.89, -7.261], [-10.767, 0.9, -7.252], [-7.69, 0.897, -7.244], [-12.294, 3.553, -7.247], [-6.155, 3.546, -7.237], [-9.224, 3.568, -7.229], [-3.077, 3.527, -7.221], [-12.298, 3.55, -5.351], [-1.536, 0.89, -5.358], [-9.227, 3.557, -5.34], [-10.769, 0.891, -5.353], [-6.154, 3.547, -5.343], [-7.688, 0.891, -5.347], [-3.074, 3.541, -5.335], [-4.615, 0.886, -5.355], [-10.765, 4.442, -4.725], [-12.304, 1.777, -4.726], [-7.688, 4.441, -4.723], [-9.228, 1.778, -4.726], [-4.614, 4.436, -4.726], [-6.151, 1.774, -4.724], [-1.536, 4.438, -4.728], [-3.076, 1.77, -4.724], [-10.765, 4.44, -2.836], [-12.303, 1.776, -2.836], [-7.69, 4.44, -2.836], [-9.227, 1.776, -2.836], [-4.614, 4.44, -2.836], [-6.152, 1.776, -2.836], [-1.538, 4.44, -2.836], [-3.076, 1.776, -2.836], [-9.227, 5.327, -2.205], [-10.765, 2.664, -2.205], [-6.152, 5.327, -2.205], [-7.69, 2.664, -2.205], [-3.076, 5.327, -2.205], [-4.614, 2.664, -2.205], [0.0, 0.0, -2.205], [-1.538, 2.664, -2.205], [-9.227, 5.327, -0.312], [-10.765, 2.664, -0.312], [-6.152, 5.327, -0.312], [-7.69, 2.664, -0.312], [-3.076, 5.327, -0.312], [-4.614, 2.664, -0.312], [0.0, 0.0, -0.312], [-1.538, 2.664, -0.312], [-10.765, 4.44, 0.312], [-12.303, 1.776, 0.312], [-7.69, 4.44, 0.312], [-9.227, 1.776, 0.312], [-4.614, 4.44, 0.312], [-6.152, 1.776, 0.312], [-1.538, 4.44, 0.312], [-3.076, 1.776, 0.312], [-10.765, 4.44, 2.199], [-12.303, 1.776, 2.199], [-7.69, 4.44, 2.199], [-9.227, 1.776, 2.199], [-4.614, 4.44, 2.199], [-6.152, 1.776, 2.199], [-1.538, 4.44, 2.199], [-3.076, 1.776, 2.199], [-12.303, 3.552, 2.83], [-1.538, 0.888, 2.83], [-9.227, 3.552, 2.83], [-10.765, 0.888, 2.83], [-6.152, 3.552, 2.83], [-7.69, 0.888, 2.83], [-3.076, 3.552, 2.83], [-4.614, 0.888, 2.83], [-12.296, 3.558, 4.716], [-1.542, 0.897, 4.717], [-9.223, 3.547, 4.73], [-10.76, 0.885, 4.726], [-6.158, 3.548, 4.73], [-7.691, 0.886, 4.733], [-3.084, 3.555, 4.714], [-4.62, 0.884, 4.727], [-10.755, 4.437, 5.356], [-12.3, 1.781, 5.332], [-7.693, 4.44, 5.363], [-9.227, 1.772, 5.362], [-4.623, 4.432, 5.359], [-6.152, 1.774, 5.362], [-1.54, 4.442, 5.32], [-3.088, 1.784, 5.34], [-1.537, 4.444, 7.182], [-3.09, 1.786, 7.221], [-12.304, 1.781, 7.21], [-7.693, 4.439, 7.256], [-6.149, 1.776, 7.26], [-9.227, 1.771, 7.265], [-10.749, 4.439, 7.26], [-4.626, 4.429, 7.258], [-3.064, 0.007, 7.823], [-12.316, 5.33, 7.822], [-1.546, 2.674, 7.826], [-10.774, 2.651, 7.869], [-7.685, 2.664, 7.888], [-9.206, 5.332, 7.921], [-6.167, 0.004, 7.897], [-4.618, 2.65, 7.918], [-3.041, 0.02, 9.666], [-0.025, 5.334, 9.685], [-1.547, 2.686, 9.69], [-7.672, 2.658, 9.76], [-10.777, 2.647, 9.794], [-6.165, 0.001, 9.791], [-9.183, 0.007, 9.861], [-4.618, 2.651, 9.894], [-10.769, 4.441, 10.281], [-4.585, 4.488, 10.292], [-0.075, 1.79, 10.38], [-1.567, 4.432, 10.441], [-3.004, 1.755, 10.45], [-9.193, 1.848, 10.506], [-7.618, 4.369, 10.537], [-6.221, 1.745, 10.573], [-11.939, 0.038, 12.112], [-3.98, 5.313, 12.349], [-9.309, 0.006, 12.381], [-10.936, 2.676, 12.614], [-4.58, 2.623, 12.592], [-7.838, 2.66, 12.79], [-1.768, 1.44, 13.006], [-1.684, 4.125, 13.107], [-6.673, 0.014, 13.348], [-11.471, 0.036, 14.324], [-4.264, -0.022, 14.73], [-6.032, 2.661, 14.916], [-9.034, 1.349, 15.031], [-9.032, 4.003, 15.064], [-12.028, 2.661, 15.096], [-2.971, 2.64, 15.174], [-1.728, 0.019, 15.744], [-6.683, -0.005, 16.137], [-11.515, 0.001, 16.841], [-1.181, 2.672, 17.273], [-10.298, 2.678, 17.327], [-4.241, 3.97, 17.335], [-4.257, 1.333, 17.341], [-7.242, 2.66, 17.264], [-9.092, 0.003, 17.893], [-1.77, -0.002, 18.406], [-6.732, -0.003, 18.94], [-8.567, 2.667, 19.545], [-5.529, 2.661, 19.526], [-11.558, 4.012, 19.527], [-11.568, 1.366, 19.518], [-2.356, 2.658, 19.537], [-4.324, 0.002, 20.042], [-9.172, 0.015, 20.695], [-1.821, -0.003, 21.064], [-3.791, 2.658, 21.673], [-0.611, 2.663, 21.662], [-6.781, 3.987, 21.791]]}}], "notes_on_the_results": {"notes": ["the search could add or remove atoms at the chemical potentials given, as if from a reservoir, and the interface energy includes what that gained; had the two crystals been their only source, with pure elements left over, the same cells would give 2.19 J/m², or less if those elements reacted in turn"]}, "run_times": ["structure search with the learned potential PET-MAD (203 atoms): 545 s on 16 vCPUs (Intel Xeon).", "r²SCAN relaxation in our DFT code (203 atoms): 812 s on 16 vCPUs (AMD EPYC).", "r²SCAN single point in our DFT code (203 atoms): 760 s on 16 vCPUs (AMD EPYC)."]}